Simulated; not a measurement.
{"formula": "Cu2ZnSiSeS3", "space_group": "Cm", "property": "lattice thermal conductivity", "of": {"temperature_K": 600}, "method": {"name": "the phonons' Boltzmann equation with three-phonon, four-phonon and isotope scattering, and wave-like tunnelling between branches, on forces from r²SCAN", "program": "The DFT code, phono3py 4.13 and FourPhonon 1.3, with our own scripts for the force constants", "known_error": "In our test of r²SCAN near 300 K on 7 crystals with such strongly damped phonons, it was typically a factor of 1.4 from the measured value, and mostly too low."}, "notes": ["Se and S are ordered here on sites with like surroundings, over which a real sample may mix them at random. The conductivity is the ordered model's. Scattering by disorder is left out, so the disordered alloy's may be several times lower, above all where it mixes unlike masses.", "The conductivity is a mean over directions, for the perfect lattice as it is at 0 K, whether or not that survives to this temperature.", "The force constants were fitted to the forces in 178 randomly displaced supercells, with Born charges found by perturbation theory with r²SCAN.", "The strongest bonds set the cubic forces' share, which says little of a loosely held atom.", "The carriers' medians are weighted by the heat that each mode carries, and that of the free path needn't be the product of the other two. These medians follow whichever modes still carry the heat, so more scattering can raise them.", "Branches are counted from the lowest at each wavevector.", "The phonons' mesh has 1,458 wavevectors, and a listed mode's share of the heat is that of all its equivalent wavevectors together. The modes nearest Γ also stand for the longer waves that the mesh misses, so their shares, and those of the lowest frequencies, depend on the mesh. The four-phonon rates are sampled at random, so the lifetime and share of a mode that is scattered mostly that way can be far off.", "Tunnelling between branches is in the conductivity, and is left out of the shares of the heat and of the medians.", "The grains' walls are taken to scatter every phonon. The values by axis within one grain have the bulk crystal's tunnelling.", "Wavevectors q are in the reciprocal axes of the conventional cell. After ≡ comes the shortest equivalent one.", "The remaining notes are on the crystal's structure and ground state.", "r²SCAN puts Cu's and Ag's filled d levels too high, so such a compound's gap is typically 0.6 to 1.1 eV too narrow, and can close."], "caution": "Some of these results are doubtful; see the notes after them.", "structure": {"cell": {"a": 7.52, "b": 7.457, "c": 6.494, "beta": 125}, "sites": [["Cu", "4b", 0, 0.2341, 0], ["Zn", "2a", 0.4942, 0, 0.4802], ["Si", "2a", 0.9834, 0, 0.4815], ["Se", "2a", 0.3543, 0, 0.7406], ["S", "2a", 0.8759, 0, 0.7255], ["S", "4b", 0.3677, 0.2673, 0.2394]], "relaxed_in": "r²SCAN", "starting_structure": "a calculated one from the Open Quantum Materials Database"}, "values": {"conductivity_W_per_m_K": 3.0, "conductivity_by_axis_W_per_m_K": {"a": 3.3, "b": 2.9, "c": 2.9}, "principal_conductivities_W_per_m_K": [2.8, 2.9, 3.3], "isotopically_pure_conductivity_W_per_m_K": 3.0, "conductivity_in_100_nm_grains_W_per_m_K": 1.7, "conductivity_by_axis_within_one_100_nm_grain_W_per_m_K": {"a": 1.8, "b": 1.7, "c": 1.6}, "frequency_below_which_heat_is_carried_in_100_nm_grains_cm-1": {"50%": 47, "90%": 87}, "percent_of_heat_by_the_lowest_three_branches_in_100_nm_grains": 89, "lattice_thermal_diffusivity_mm2_per_s": 1.4, "isochoric_heat_capacity_MJ_per_m3_K": 2.15, "heat_carriers": {"median_free_path_nm": 69, "median_speed_km_per_s": 2.8, "median_lifetime_ps": 25, "percent_of_heat_capacity_that_carries_half_the_heat": 0.22}, "frequency_below_which_heat_is_carried_cm-1": {"50%": 35, "90%": 65}, "percent_of_heat_by_frequency_cm-1": {"0 to 20": 16, "20 to 30": 18, "30 to 40": 21, "40 to 50": 21, "50 to 60": 10, "60 to 70": 7, "70 to 80": 1, "80 to 90": 1, "over 90": 5}, "percent_of_heat_by_branch": {"1": 39, "2": 31, "3": 25, "4": 0, "5": 1, "6": 1, "7 to 24": 4}, "modes_that_carry_the_most_heat": [{"branch": 1, "at": "q = (0, 1/9, 0)", "equivalent_wavevectors": 2, "frequency_cm-1": 11, "speed_km_per_s": 2.2, "lifetime_ps": 340, "percent_of_heat": 3.6}, {"branch": 3, "at": "q = (1/9, 1/9, −1/9)", "equivalent_wavevectors": 4, "frequency_cm-1": 42, "speed_km_per_s": 5.1, "lifetime_ps": 31, "percent_of_heat": 3.4}, {"branch": 3, "at": "q = (1/9, 1/9, 0)", "equivalent_wavevectors": 4, "frequency_cm-1": 42, "speed_km_per_s": 5.1, "lifetime_ps": 29, "percent_of_heat": 3.1}, {"branch": 3, "at": "q = (1/9, 0, 0)", "equivalent_wavevectors": 2, "frequency_cm-1": 35, "speed_km_per_s": 5.7, "lifetime_ps": 37, "percent_of_heat": 3.0}, {"branch": 1, "at": "q = (1/9, 0, −1/9)", "equivalent_wavevectors": 2, "frequency_cm-1": 15, "speed_km_per_s": 2.5, "lifetime_ps": 180, "percent_of_heat": 3.0}, {"branch": 1, "at": "q = (1/9, 1/9, 0)", "equivalent_wavevectors": 4, "frequency_cm-1": 21, "speed_km_per_s": 3.1, "lifetime_ps": 71, "percent_of_heat": 2.9}, {"branch": 3, "at": "q = (1/9, 0, −1/9)", "equivalent_wavevectors": 2, "frequency_cm-1": 35, "speed_km_per_s": 5.6, "lifetime_ps": 35, "percent_of_heat": 2.8}, {"branch": 1, "at": "q = (1/9, 1/9, −1/9)", "equivalent_wavevectors": 4, "frequency_cm-1": 20, "speed_km_per_s": 3.2, "lifetime_ps": 60, "percent_of_heat": 2.6}], "heat_capacity_weighted_anharmonic_linewidth_percent_of_frequency": 5.8, "cubic_forces_at_classical_thermal_displacements_percent_of_harmonic": 28, "four_phonon_percent_of_heat_carrying_phonons_scattering": 23, "tunnelling_percent_of_conductivity": 6}, "ground_state": {"method": "r²SCAN", "program": "dft", "energy_above_hull_meV_per_atom": 10, "magnetic_order": "none"}, "notes_on_the_results": {"notes": ["The direction of the lowest principal value lies 9° from the normal to a and b.", "The conductivity would be 30% higher without four-phonon scattering, and unchanged in the relaxation-time approximation.", "Our own correction for the longest sound waves, which phono3py's mesh samples poorly, gives 18% of the conductivity.", "Tunnelling isn't calculated again for the mean values without four-phonon scattering, with one isotope of each element and in grains, but is held at 0.18 W/(m K).", "By the fitted force constants, the lowest optical mode at Γ is 78 cm⁻¹, with 45% of its kinetic energy on Cu, 30% on Zn, 14% on Se and 11% on S; and the lowest mode of the waves that double the cell, at the zone-boundary point q = (1, 0, 0) ≡ (0, 1, 0), is 58 cm⁻¹, moving the atoms mostly along b, with 66% of its kinetic energy on Cu and 26% on Se.", "At 600 K its phonons are strongly damped. Heat then also shifts their frequencies, which is left out, and can change the value by a third or more.", "A separate calculation of its harmonic spectrum, by frozen waves, found no imaginary mode at its own wavevectors."]}, "run_times": {"this_property": ["Drawing of randomly displaced supercells: 1 s on 4 vCPUs (Intel Xeon).", "r²SCAN single point, 52 runs: from 11 s (40 atoms, 12 k-points) to 22 s (40 atoms, 24 k-points) on 16 vCPUs (AMD EPYC), summing to 11 min.", "r²SCAN single point, 130 runs: from 16 s (24 atoms, 12 k-points) to 36 s (40 atoms, 9 k-points) on 4 vCPUs (AMD EPYC), summing to 59 min.", "r²SCAN DFPT permittivity and Born charges with their ground state (8 atoms, 147 k-points, further k-points of its own for the field's response): 48 s on 16 vCPUs (AMD EPYC).", "phono3py and FourPhonon, phonon Boltzmann transport with three-phonon scattering and randomly sampled four-phonon processes, after a fit of force constants to given forces (8 atoms, 1,458 three-phonon q-points): 6.2 min on 16 vCPUs (AMD EPYC).", "Together these used 8.8 vCPU-hours."]}}